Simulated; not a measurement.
{"material": "amorphous N₅₃Si₄₇ at 2.884 g/cm³", "family": "covalent amorphous films", "design": {"base": "Si", "second": "N", "second_percent": 53, "third": null, "third_percent": 0, "fourth": null, "fourth_percent": 0, "packing": 97}, "nominal_atomic_percent": {"N": 53.0, "Si": 47.0}, "method": "One cell of this glass, which learned potentials quenched from the melt and DFT then relaxed. One cell's values scatter about the glass's. Springs hindered gas molecules from forming while it was hot, and where there is Si they also hinder any O from bonding to C or H. The density is an input. So fast a quench leaves far more dangling bonds than a real film has, and the composition may really crystallise or unmix. VASP then calculated the cells in r²SCAN+rVV10 at one k-point, without spin. A cell counts as relaxed if no force is over 0.15 eV/Å. A learned potential proposes how the ions follow a strain or a field, and directions in which it slides are pinned. That can leave one cell's modulus a fifth too high. The moduli are Voigt's averages, an upper bound. Neighbours are counted within 0.4 Å of the sum of their covalent radii but not across four-membered rings, and their means are over the atoms other than hydrogen. The mean bond length averages each kind of bond's median, and leaves out bonds to hydrogen. The formation energy is from the elements' crystals and molecules, whose runs had their own cutoff and k-meshes, with no correction. The electrons' responses are plain r²SCAN's. The spectrum is of independent electrons on a finer mesh, with the empty bands raised by HSE06's shift. The index is at 633 nm, from ε∞ in a finite field, with that spectrum's dispersion. A defect's absorption can pull a cell's index below √ε∞.", "check_against_measurements": {"summary": "Against measurements on deposited films, at their measured densities, this method's mean error, and its root-mean-square error in a change, were: Young's modulus 15% high and 31% (9 cases, and 4 with no value); index 31% high and 76% (10 cases, and 7 with no value); dielectric constant κ 4% low and 23% (13 cases, and 1 with no value). Over amorphous materials of all sorts, they were 1% high and 2% for 50 bond lengths, and 1% high and 13% for 53 coordination numbers. The index did no better than predicting no change. No formation energy or thermal conductivity was compared.", "properties": {"Young's modulus": {"bar": "missed, with an error in a change of 31%, against a bar of 22% and 143% for predicting no change", "least_change_taken_as_resolved": "37%"}, "dielectric constant κ": {"bar": "missed, with an error in a change of 23%, against a bar of 15% and 40% for predicting no change", "least_change_taken_as_resolved": "27%"}, "mean bond length": {"bar": "missed, with an error in a change of 2.7% among films, against a bar of 2% and 22% for predicting no change", "least_change_taken_as_resolved": "4%"}, "mean coordination number": {"bar": "missed, with an error in a change of 13% (15% among films), against a bar of 10% and 69% for predicting no change", "least_change_taken_as_resolved": "17%"}}, "failed": {"refractive index": "an error in a change of 76%, against a bar of 3.5% and 18% for predicting no change"}}, "atoms_in_the_cell": {"N": 54, "Si": 48}, "density_g_per_cm3": 2.884, "youngs_modulus_gpa": 252.609, "mean_coordination": 3.471, "mean_bond_length_angstrom": 1.817, "formation_energy_ev_per_atom": -0.948, "pressure_gpa": -9.34, "refractive_index": 2.295, "bulk_modulus_gpa": 144.099, "shear_modulus_gpa": 104.572, "electronic_dielectric_constant": 4.885, "hse06_gap_between_levels_at_gamma_ev": 2.258, "failures": ["It gave no ions' response. The learned potential, which proposes the ions' moves, kept sliding into other minima."], "structure_from_the_learned_potential": {"cubic_cell_side_angstrom": 10.661, "positions_angstrom": {"N": [[5.448, 1.558, 6.109], [4.477, 10.509, 8.515], [1.898, 5.368, 0.997], [3.073, 9.292, 4.248], [4.375, 0.173, 0.596], [4.47, 5.971, 1.769], [5.595, 8.339, 2.456], [8.113, 4.015, 9.566], [1.721, 6.686, 3.592], [0.496, 7.746, 0.328], [7.275, 0.218, 7.625], [2.095, 9.9, 10.022], [10.257, 2.839, 0.619], [7.23, 7.139, 6.097], [5.847, 2.55, 8.474], [4.736, 6.583, 4.382], [10.416, 10.523, 0.681], [1.962, 0.333, 2.23], [3.701, 3.134, 1.616], [5.728, 3.825, 3.289], [0.627, 3.857, 3.26], [8.472, 3.591, 2.515], [4.319, 1.293, 3.649], [8.444, 1.364, 9.869], [8.557, 4.93, 4.892], [8.209, 8.423, 3.719], [3.158, 3.954, 4.409], [2.595, 8.688, 7.454], [2.655, 3.151, 8.594], [9.725, 0.414, 5.715], [7.143, 6.095, 2.728], [0.149, 3.599, 8.622], [0.913, 3.964, 6.293], [6.782, 9.599, 10.011], [5.81, 9.556, 4.916], [1.874, 6.036, 8.738], [9.172, 5.554, 7.502], [9.965, 1.29, 3.031], [8.287, 7.869, 0.957], [10.165, 7.102, 5.263], [1.551, 0.695, 7.645], [7.143, 1.304, 3.673], [6.363, 2.389, 0.829], [4.734, 6.766, 7.879], [2.593, 6.092, 6.224], [9.912, 6.271, 2.541], [4.433, 4.889, 9.994], [4.662, 7.975, 10.377], [2.938, 8.534, 1.686], [5.204, 4.635, 6.223], [0.33, 9.032, 3.127], [6.956, 6.623, 9.554], [1.699, 1.492, 4.826], [10.125, 5.618, 10.461]], "Si": [[1.196, 1.986, 8.796], [8.863, 1.395, 4.431], [1.118, 6.221, 10.327], [9.786, 4.015, 10.078], [2.703, 10.163, 8.387], [10.126, 1.314, 10.433], [4.618, 1.986, 0.576], [4.255, 3.225, 9.315], [10.073, 2.884, 2.341], [2.774, 0.532, 3.764], [8.778, 6.275, 5.981], [9.837, 7.845, 3.718], [4.8, 8.407, 4.057], [4.388, 7.66, 1.383], [5.669, 0.836, 7.658], [5.203, 6.512, 9.522], [8.583, 10.114, 6.667], [7.355, 8.725, 5.281], [9.515, 8.949, 8.555], [3.88, 5.309, 5.302], [5.738, 0.722, 4.574], [1.01, 5.45, 2.573], [1.286, 6.942, 5.298], [6.099, 3.161, 6.589], [7.209, 2.598, 9.928], [1.97, 8.345, 3.072], [7.973, 10.539, 9.166], [0.224, 10.636, 2.335], [2.839, 10.139, 0.941], [9.708, 6.919, 0.866], [6.064, 6.006, 6.943], [7.709, 8.117, 9.979], [3.588, 4.775, 0.902], [1.986, 9.029, 5.834], [4.172, 3.038, 3.292], [0.877, 0.429, 6.009], [7.69, 5.385, 8.512], [1.675, 4.424, 7.913], [5.559, 5.59, 3.061], [8.495, 5.169, 3.205], [3.01, 6.989, 7.676], [8.334, 3.312, 5.662], [9.964, 3.984, 7.08], [5.09, 9.728, 10.023], [7.27, 7.79, 2.394], [0.447, 9.314, 10.249], [1.545, 3.299, 4.744], [6.938, 2.722, 2.509]]}}, "structure_relaxed_by_dft": {"cubic_cell_side_angstrom": 10.661, "positions_angstrom": {"N": [[5.44, 1.598, 6.057], [4.541, 10.492, 8.533], [1.893, 5.36, 1.021], [3.078, 9.28, 4.29], [4.357, 0.21, 0.57], [4.421, 6.007, 1.81], [5.599, 8.336, 2.477], [8.156, 3.962, 9.523], [1.697, 6.695, 3.601], [0.491, 7.704, 0.384], [7.249, 0.267, 7.51], [2.062, 9.834, 10.059], [10.154, 2.737, 0.636], [7.263, 7.143, 6.117], [5.896, 2.586, 8.431], [4.725, 6.617, 4.403], [10.335, 10.45, 0.752], [1.899, 0.315, 2.278], [3.661, 3.142, 1.577], [5.653, 3.868, 3.233], [0.579, 3.821, 3.264], [8.41, 3.607, 2.485], [4.237, 1.307, 3.633], [8.344, 1.27, 9.824], [8.554, 4.909, 4.904], [8.218, 8.387, 3.743], [3.122, 3.981, 4.391], [2.667, 8.662, 7.472], [3.148, 3.492, 7.989], [10.008, 0.574, 6.329], [7.118, 6.088, 2.761], [0.228, 3.567, 8.671], [0.893, 4.01, 6.282], [6.826, 9.539, 9.907], [5.829, 9.582, 4.896], [1.871, 6.021, 8.751], [9.186, 5.486, 7.501], [9.834, 1.24, 3.095], [8.264, 7.808, 0.991], [10.18, 7.063, 5.27], [1.785, 0.713, 7.792], [6.933, 1.416, 3.454], [6.286, 2.472, 0.712], [4.746, 6.727, 7.896], [2.604, 6.146, 6.197], [9.893, 6.244, 2.578], [4.494, 4.941, 10.064], [4.698, 7.985, 10.402], [2.948, 8.57, 1.716], [5.276, 4.682, 6.145], [0.321, 9.011, 3.176], [6.992, 6.608, 9.518], [1.71, 1.492, 4.904], [10.127, 5.555, 10.515]], "Si": [[1.356, 1.725, 9.249], [8.489, 1.324, 4.328], [1.105, 6.202, 10.332], [9.827, 3.946, 10.086], [2.776, 10.129, 8.456], [10.016, 1.196, 10.397], [4.53, 2.042, 0.453], [4.3, 3.361, 9.169], [9.991, 2.829, 2.358], [2.713, 0.543, 3.802], [8.807, 6.247, 6.003], [9.84, 7.81, 3.731], [4.807, 8.422, 4.082], [4.38, 7.683, 1.4], [5.653, 0.858, 7.612], [5.235, 6.52, 9.547], [8.471, 10.601, 6.229], [7.412, 8.764, 5.323], [9.56, 8.832, 8.512], [3.869, 5.31, 5.309], [5.686, 0.757, 4.505], [1.0, 5.423, 2.591], [1.291, 6.947, 5.311], [6.097, 3.178, 6.555], [7.205, 2.567, 9.856], [1.966, 8.359, 3.085], [8.008, 10.464, 8.99], [0.147, 10.616, 2.382], [2.805, 10.175, 0.951], [9.701, 6.877, 0.888], [6.081, 6.035, 6.944], [7.814, 8.097, 9.975], [3.584, 4.797, 0.912], [1.998, 9.052, 5.892], [4.115, 3.049, 3.26], [0.995, 0.501, 6.255], [7.737, 5.351, 8.522], [1.752, 4.348, 7.895], [5.522, 5.623, 3.078], [8.464, 5.15, 3.218], [3.012, 6.948, 7.702], [8.355, 3.283, 5.654], [10.01, 3.898, 7.137], [5.149, 9.726, 10.03], [7.267, 7.776, 2.422], [0.36, 9.27, 10.266], [1.516, 3.289, 4.78], [6.832, 2.814, 2.375]]}}, "run_times": ["melt and quenches on learned NEPs in LAMMPS, and an anneal on PET-MAD-S 1.6, 6 runs (98 to 102 atoms): 5,926 to 8,584 s each on 4 vCPUs (AMD EPYC).", "r²SCAN+rVV10 relaxation in VASP, 6 runs (98 to 102 atoms): 731 to 1,540 s each on 16 vCPUs (AMD EPYC).", "r²SCAN response to a field in VASP, 4 runs (98 to 102 atoms): 710 to 2,116 s each on 16 vCPUs (AMD EPYC, Intel Xeon).", "r²SCAN+rVV10 force constants in VASP, 3 runs (98 to 102 atoms): 328 to 796 s each on 16 vCPUs (AMD EPYC, Intel Xeon).", "r²SCAN+rVV10 elastic constants in VASP, 6 runs (98 to 102 atoms): 687 to 1,414 s each on 16 vCPUs (AMD EPYC).", "HSE06 levels in VASP, 4 runs (98 to 102 atoms): 87 to 179 s each on 16 vCPUs (AMD EPYC, Intel Xeon).", "r²SCAN optical spectrum in VASP, 4 runs (98 to 102 atoms): 377 to 686 s each on 16 vCPUs (AMD EPYC, Intel Xeon).", "r²SCAN+rVV10 force constants in VASP, with no result: 389 s on 16 vCPUs (AMD EPYC)."]}